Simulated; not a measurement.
{"formula": "CaCoAuP", "space_group": "P4/nmm", "property": "Mössbauer parameters", "of": {"nucleus": "197Au"}, "method": {"name": "r²SCAN", "program": "dft", "known_error": "Those of linear gold(I) were 11 to 38% too small, and those of square-planar gold(III) up to 1.9 mm/s off, most of all where the measured one is near zero. These runs use the DFT code's usual PAW data, as the ground state did."}, "notes": ["The hyperfine field rests on the calculated magnetic order, leaves out its orbital and dipolar parts, which can be as large, and isn't given as a value. It has hardly been tested at this nucleus, and may be several times off.", "Spin–orbit coupling is left out, which can move the gradients at and beside Au. In our tests it moved some heavy elements' by next to nothing, and Bi's in Bi₂Se₃ by over half.", "The gradients are those of the magnetic state, whose order, uneven filling of the orbitals or slight distortion can give a site a gradient or an asymmetry that the structure's symmetry forbids.", "The line was fitted to shifts from −1.47 to +2.45 mm/s, so one outside that range may be further off.", "The remaining notes are on the crystal's structure and ground state.", "r²SCAN puts the magnetic metals Cr, Fe and Co too low in energy beside many of their compounds, so one that has been made can seem unstable, most of all where that element is among its competing phases.", "r²SCAN can give a metal moments that are too large, or that the real one lacks, and can choose the wrong order."], "caution": "The crystal's structure or ground state is in some doubt; see the notes after the results.", "structure": {"origin_choice": 2, "cell": {"a": 3.813, "c": 9.95}, "sites": [["Ca", "2c", 0.25, 0.25, 0.2503], ["Co", "2a", 0.75, 0.25, 0], ["Au", "2b", 0.75, 0.25, 0.5], ["P", "2c", 0.25, 0.25, 0.8867]], "relaxed_in": "r²SCAN", "starting_structure": "a calculated one from the Alexandria database"}, "values": {"sites": {"Au": {"isomer_shift_mm_per_s": null, "quadrupole_splitting_mm_per_s": 4.49, "Vzz_1e21_V_per_m2": 42.3, "asymmetry": 0, "Vzz_axis": "along c", "contact_hyperfine_field_T": null}}}, "ground_state": {"method": "r²SCAN", "program": "dft", "energy_above_hull_meV_per_atom": 48, "magnetic_order": "antiferromagnetic", "kind_of_order_is_decided_in_this_method": false}, "notes_on_the_results": {"notes": ["The parameters are for atoms at rest. Velocities are for the γ ray of 77.3 keV. The splitting has the sign of eQVzz, for the ground level's tabulated quadrupole moment Q of +547 mb (Stone, IAEA, INDC(NDS)-0833, 2021).", "At Au the isomer shift comes out as +4.26 mm/s.", "At Au the calculation gives a contact hyperfine field of zero.", "By Löwdin's projections in the DFT code, Au's d orbitals hold 9.70 electrons, and dxy + dx²−y² − (dxz + dyz)/2 − dz² is −0.02, with z along the axis of Vzz. These counts move charge from anions to cations, so they compare only between sites with like neighbours, and to about 0.03 electron. A positive imbalance makes Vzz more positive, but uneven p orbitals, which aren't counted, often outweigh it.", "The isomer shift is against a source in Pt, from the density at the nucleus by a straight line that is fitted to the measured shifts of 12 sites. It misses those by nearly a fifth of their range, so the shift isn't given as a value.", "The remaining notes are on the crystal's structure and ground state.", "The magnetic order is undecided, since the lowest states are too close to rank with confidence."]}, "run_times": {"this_property": ["r²SCAN single point with electric field gradients (16 atoms, 676 k-points, spin-polarised): 2.0 min on 16 vCPUs (Intel Xeon).", "r²SCAN single point with electric field gradients on a coarser k-mesh as a check (16 atoms, 324 k-points, spin-polarised): 4.2 min on 4 vCPUs (Intel Xeon).", "r²SCAN single point (16 atoms, 392 k-points, spin-polarised): 43 s on 16 vCPUs (AMD EPYC).", "Together these used 60 vCPU-minutes."]}}